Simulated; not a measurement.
{"formula": "Mg3V2O8", "space_group": "R-3m", "property": "spin–orbit splittings at the band edges", "method": {"name": "r²SCAN with spin–orbit coupling", "program": "dft", "known_error": "In our tests on 11 semiconductors with no atom heavier than tellurium, r²SCAN's split-off energies were typically 5% under the measured ones (in Carrier and Wei, arXiv:cond-mat/0403409), while its gaps are usually too narrow, and its spin splittings have had only one test against measurement (Sakano et al., arXiv:1205.3005)."}, "notes": ["The bands, and so the gap, were made self-consistent with spin–orbit coupling, with no atom moved.", "The crystal has an inversion, which with time reversal keeps every level twofold, so no band's spins are split.", "Coordinates of k are in the reciprocal axes of the conventional cell.", "The remaining notes are on the crystal's structure and ground state.", "In our tests on thirteen oxides of pentavalent V, the gap in r²SCAN was from 13% narrower than the measured one to 30% wider, and more often wider."], "caution": "The crystal's structure or ground state is in some doubt; see the notes after the results.", "structure": {"cell": {"a": 5.992, "c": 13.728}, "sites": [["Mg", "9d", 0.5, 0, 0.5], ["V", "6c", 0, 0, 0.3759], ["O", "6c", 0, 0, 0.2445], ["O", "18h", 0.154, 0.846, 0.5824]], "relaxed_in": "r²SCAN", "starting_structure": "a calculated one from the Materials Project"}, "values": {"r²SCAN_gap_without_the_coupling_eV": 3.72, "r²SCAN_gap_with_the_coupling_eV": 3.72, "valence_top_at": "Γ", "conduction_bottom_at": "near k = (0, 0.25, 0.5)", "valence_spin_splitting_meV": 0, "valence_spin_splitting_coefficient_α_eV_Å": 0, "conduction_spin_splitting_meV": 0, "conduction_spin_splitting_coefficient_α_eV_Å": 0}, "measured": ["Measured on Mg3(VO4)2 (Cmce): optical gap 3.85 eV (fundamental absorption boundary, optical absorption)."], "ground_state": {"method": "r²SCAN", "program": "dft", "energy_above_hull_meV_per_atom": 19, "magnetic_order": "none"}, "notes_on_the_results": {"notes": ["Without the coupling, neither edge is a threefold level that lies clear of the other bands, so no split-off energy is given.", "The remaining notes are on the crystal's structure and ground state.", "The crystal lies 19 meV per atom above another structure of this formula, one from the Materials Project in space group Cmce."]}, "run_times": {"this_property": ["r²SCAN+SOC single point with band energies (13 atoms, 4×4×4 k-mesh, with a search for the band edges over many further k-points): 5 s on 16 vCPUs (AMD EPYC)."]}}